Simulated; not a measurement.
{"film": "amorphous In–Zn oxide (In:Zn = 5:1)", "defect": "one added H", "method": "Plane-wave PAW DFT in VASP 6.6.1, with the potentials In_d, Ga_d_GW, Zn, O and H, at 450 eV, in a periodic amorphous cell of about 72 metal atoms, made self-consistent at the one k-point (¼, ¼, ¼). Each run begins with a rough one in PBEsol, which in a charged cell gives a BRMIX warning, as it starts from neutral atoms. Every run is a single point at a structure that r²SCAN relaxed in our DFT code, in a cell that a learned potential had quenched. A defect's structure is a minimum from a search about one site. It needn't be the lowest there, nor its charge the stable one. The cell has one defect for about 100 O, and a uniform background cancels any charge. Its O are matched to the perfect film's by the least movement, which also names any vacant site, and a distance from the defect is from the nearest of that site and its H. r²SCAN and LAK are meta-GGAs, and HSE06 is a screened hybrid. A quadrupole coupling, as NMR sees it, is C_Q = eQV_zz/h, where V_zz is the largest principal value in size of the electric field gradient at the nucleus, with the atoms at rest and no spin. η is that tensor's asymmetry, from 0 to 1, and near 1 the sign of C_Q means little. Q is 2.85783 for ²H, −25.58 for ¹⁷O, 772 for ¹¹⁵In, 107 for ⁷¹Ga and 122 for ⁶⁷Zn, in mb (Pyykkö, Mol. Phys. 116, 1328, 2018), the last good to 8%. The cores are frozen, so their polarisation is left out. The atoms described are any H, any hydroxyl's O, the nearest metal to any H on metal and, where electrons are trapped, the nearby metal or pair of metals whose spheres gain most s electrons in r²SCAN. Beside an H, those must also match the metals that hold the electrons in our DFT code. If that leaves no O or no metal, the most changed one is added, which is that within 4 Å whose 1s level the defect moves most, up or down. In, Ga and Zn count as bonded to O within 2.65, 2.35 and 2.5 Å, and to H within 2.45, 2.2 and 2.25, and H to O within 1.3.", "film's_making": "The film is modelled by 7 cubic, periodic and stoichiometric cells of 174 atoms, with no surface and no hydrogen of their own. A learned potential cooled each from a melt, at 30 K/ps from 1,900 to 700 K, at no pressure. Most compositions were cooled more slowly, but those like this one then tend to crystallise. 1 more of this film's cells was dropped for beginning to crystallise. r²SCAN relaxed the cells to zero pressure, though a cube keeps a shear stress of about 1 GPa, and aged them: it put a vacancy (neutral, and +2) or a proton at each O, or a hydride beside each metal atom, relaxed, undid that and relaxed again, and kept any form that was over 0.04 eV lower with no O–O or metal–metal bond. A wider search can still find lower ones. A sputtered or ALD film isn't made so, and its structure may differ.", "known_errors": "Against PySCF's r²SCAN with all electrons in 11 small molecules, the gradients at In, Ga and Zn were on average 10 to 12% too small with the usual potentials, and 2 to 4% with semicore ones, which free the next s and p shells. With either they were about 4% too small at O, and 3% too large at H. In four cells of amorphous InGaZnO₄, semicore potentials raised In's by 10%, Ga's by 9% and Zn's by 4%. No value here is corrected for that. In five defects' cells with the usual potentials, a cutoff of 600 eV or four k-points moved an element's in r²SCAN by under 1% on average. No larger cell was tried, and no second code has repeated a film.", "lab_check": "Against seven measured couplings of Zn, Ga and O in crystalline oxides and hydroxides, r²SCAN's median miss was 20%, which misses our bar of 15%, LAK's 20% and HSE06's 18%. r²SCAN's were 20 to 26% too small at three Ga, 43% at the one Zn, and up to 17% too large at three O. With semicore potentials, which we tried afterwards, its median miss was 18%. We found none at In or H, or in a film.", "series": "Quadrupole couplings: added H atoms in amorphous In–Zn oxide (In:Zn = 5:1)", "cell": {"name": "cell 3, site 139", "atoms_with_no_defect": "In60 Zn12 O102", "side_Å": 13.24, "film's_density_g/cm³": 6.63}, "charge": "−1", "hydrogen_is": "a hydroxyl", "atoms_within_4_Å_of_the_defect_or_described_below,_by_their_numbers_in_this_cell,_xyz_in_Å": "H 174: 0.00 0.00 0.00; O 80: 0.19 0.45 -0.84; O 143: -0.95 0.52 1.98; Zn 64: -2.42 -0.19 0.78; Zn 65: -1.38 -0.15 -2.34; In 48: 1.05 1.27 2.24; In 5: 0.13 2.69 -0.78; O 147: -2.38 -1.09 -1.01; O 96: 2.27 -1.61 -0.55; In 50: 2.53 0.31 -1.33; O 98: 2.60 1.34 0.67; In 47: 0.64 -2.61 -1.47; O 81: -0.29 -3.14 0.30; O 167: 1.64 -0.91 2.66; O 139: 0.13 -1.28 -3.09; O 166: -0.05 3.06 1.43; O 156: 2.18 2.37 -1.67; Zn 69: -2.14 -2.98 -0.24; In 42: 2.92 -2.07 1.39; O 120: -3.36 1.46 1.24; O 103: -3.05 -2.08 1.32; Zn 68: -1.95 2.68 2.14; In 29: -0.68 2.36 -3.63", "about_this_form": ["In r²SCAN this form's highest filled level lies over the conduction edge or within 0.3 eV of it, so in a larger cell the band may take its electrons.", "Its H is bonded as at charge +1, and metals nearby trap the two further electrons. Except in Ga-rich films with no In, such forms nearly always lie over their site's form at +1 in HSE06, even with the Fermi level at the conduction edge."], "nuclei": [{"nucleus": "²H of atom 174", "is": "a hydroxyl's H", "neighbours_(and_how_many_O_each_metal_has)": "nearest O at 0.973 and 2.26 Å; its O has Zn at 2.25 Å (4 O), In at 2.25 Å (4 O), In at 2.40 Å (6 O)", "C_Q_MHz": {"r²SCAN": 0.283, "LAK": 0.284, "HSE06": 0.285}, "η": {"r²SCAN": 0.03, "LAK": 0.03, "HSE06": 0.03}}, {"nucleus": "¹⁷O of atom 80", "is": "a hydroxyl's O", "neighbours_(and_how_many_O_each_metal_has)": "Zn at 2.25 Å (4 O), In at 2.25 Å (4 O), In at 2.40 Å (6 O); H at 0.973 Å", "from_the_defect_Å": 0.97, "in_the_perfect_film": "Zn at 2.07 Å (4 O), In at 2.20 Å (5 O), In at 2.21 Å (6 O), In at 2.27 Å (5 O)", "moved_from_there_Å": 1.24, "in_the_perfect_film_in_r²SCAN": {"C_Q_MHz": 2.56, "η": 0.85}, "C_Q_MHz": {"r²SCAN": -6.43, "LAK": -6.77, "HSE06": -6.46}, "η": {"r²SCAN": 0.12, "LAK": 0.1, "HSE06": 0.12}}, {"nucleus": "¹¹⁵In of atom 5", "is": "a metal with a share of the trapped electrons", "neighbours": "O at 2.20, 2.24, 2.25 and 2.26 Å; nearest metal In at 2.98 Å", "from_the_defect_Å": 2.81, "in_the_perfect_film": "O at 2.09, 2.17, 2.21, 2.23, 2.29 and 2.35 Å; nearest metal In at 3.05 Å", "moved_from_there_Å": 0.79, "s_electrons_gained_in_r²SCAN": 0.13, "in_the_perfect_film_in_r²SCAN": {"C_Q_MHz": 195, "η": 0.74}, "C_Q_MHz": {"r²SCAN": 122, "LAK": 116, "HSE06": 127}, "η": {"r²SCAN": 0.89, "LAK": 0.78, "HSE06": 0.8}}, {"nucleus": "¹¹⁵In of atom 29", "is": "a metal with a share of the trapped electrons", "neighbours": "O at 2.11, 2.11, 2.14 and 2.18 Å; nearest metal Zn at 2.91 Å", "from_the_defect_Å": 4.38, "in_the_perfect_film": "O at 2.11, 2.11, 2.13, 2.14 and 2.20 Å; nearest metal Zn at 2.86 Å", "moved_from_there_Å": 0.14, "s_electrons_gained_in_r²SCAN": 0.1, "in_the_perfect_film_in_r²SCAN": {"C_Q_MHz": 144, "η": 0.81}, "C_Q_MHz": {"r²SCAN": 120, "LAK": 109, "HSE06": 121}, "η": {"r²SCAN": 0.33, "LAK": 0.19, "HSE06": 0.27}}], "other_atoms_within_4_Å": {"columns": "the atom (and its neighbours), its distance from the defect in Å, C_Q in MHz in the perfect film in r²SCAN, the same here in r²SCAN, LAK and HSE06, and η here in r²SCAN", "rows": ["O 143 (In2Zn2) 2.26 3.38 4.13 3.90 4.34 0.04", "Zn 64 (4 O) 2.55 -21.8 -21.7 -22.1 -22.6 0.77", "Zn 65 (4 O) 2.72 -18.3 25.1 25.7 25.5 0.39", "In 48 (6 O) 2.78 200 -192 -190 -204 0.97", "O 147 (InZn3) 2.81 2.03 1.90 -1.77 2.01 0.92", "O 96 (In3) 2.83 5.08 4.88 4.52 5.16 0.13", "In 50 (6 O, was 5 O) 2.87 327 307 305 320 0.72", "O 98 (In4) 3.00 2.63 1.96 1.91 2.04 0.94", "In 47 (5 O) 3.07 246 209 206 219 0.35", "O 81 (In2Zn) 3.17 3.65 3.67 3.31 3.90 0.36", "O 167 (In4) 3.25 2.54 2.49 2.28 2.69 0.34", "O 139 (In3Zn) 3.34 -1.97 2.33 2.24 2.33 0.73", "O 166 (In2Zn2) 3.38 -2.58 -2.92 -2.85 -2.92 0.71", "O 156 (In4) 3.62 2.62 -1.58 -1.50 -1.73 0.53", "Zn 69 (4 O) 3.68 21.2 21.0 21.4 21.4 0.89", "In 42 (5 O) 3.84 -126 146 144 151 0.95", "O 120 (InZn3) 3.86 -2.78 -2.89 -2.76 -3.00 0.64", "O 103 (InZn3) 3.92 -2.73 2.74 2.65 2.83 0.86", "Zn 68 (5 O) 3.95 12.6 11.3 11.6 11.4 0.75"]}, "run_times": ["r²SCAN ground state, with core levels and field gradients, in VASP, 2 runs (174 to 175 atoms): 578 to 604 s each on 16 vCPUs (AMD EPYC, Intel Xeon).", "LAK ground state, with core levels and field gradients, in VASP (175 atoms): 728 s on 16 vCPUs (AMD EPYC).", "HSE06 ground state, with core levels and field gradients, in VASP (175 atoms): 2,981 s on 16 vCPUs (Intel Xeon)."]}